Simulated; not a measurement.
{"formula": "BaGaON", "space_group": "Pca2_1", "property": "electric field gradients and quadrupole couplings", "method": {"name": "r²SCAN", "program": "dft", "known_error": "In our tests on 74 crystals, 83 quadrupole couplings of various elements lay typically 10% from the measured ones, and within 25% four times in five, though small ones can be far off."}, "notes": ["The gradients are for atoms at rest. Vzz is the tensor's principal value of largest size. A coupling is the size of eQVzz/h, for the isotope's tabulated quadrupole moment Q (Stone, IAEA, INDC(NDS)-0833, 2021).", "The remaining notes are on the crystal's structure and ground state.", "The gap in r²SCAN is typically 20 to 30% too narrow, by our tests."], "caution": "Some of these results are doubtful; see the notes after them.", "values": {"sites": {"Ba": {"Vzz_1e21_V_per_m2": -12.1, "asymmetry": 0.68, "isotope": "137Ba", "quadrupole_coupling_size_MHz": 68.8, "highest_NQR_line_MHz": 37.0}, "Ga": {"Vzz_1e21_V_per_m2": 5.17, "asymmetry": 0.94, "Vzz_axis": "at 70° to its shortest bond (to N)", "isotope": "69Ga", "quadrupole_coupling_size_MHz": 21.4, "highest_NQR_line_MHz": 12.2}, "O": {"Vzz_1e21_V_per_m2": 3.95, "asymmetry": 0.49, "isotope": "17O", "quadrupole_coupling_size_MHz": 2.45, "highest_NQR_line_MHz": 0.703}, "N": {"Vzz_1e21_V_per_m2": -4.04, "asymmetry": 0.06, "isotope": "14N", "quadrupole_coupling_size_MHz": 2.0, "highest_NQR_line_MHz": 1.53}}}, "structure": {"cell": {"a": 6.046, "b": 7.736, "c": 5.535}, "sites": [["Ba", "4a", 0.0428, 0.1783, 0], ["Ga", "4a", 0.0909, 0.5874, 0.0031], ["O", "4a", 0.0372, 0.8357, 0.0093], ["N", "4a", 0.1438, 0.5227, 0.6744]], "relaxed_in": "r²SCAN", "starting_structure": "a calculated one from the Open Quantum Materials Database"}, "ground_state": {"method": "r²SCAN", "program": "dft", "energy_above_hull_meV_per_atom": 68, "magnetic_order": "none"}, "notes_on_the_results": {"notes": ["By Löwdin's projections, Ga's p orbital along the axis of Vzz holds 0.48 electrons, and the two across it 0.51 each on average. These counts move charge from anions to cations, so they compare only between sites with like neighbours, and to about 0.03 electron. In our tests an imbalance of under 0.2 electron followed the gradient poorly.", "Where the asymmetry is near 1, Vzz's sign and axis say little."]}, "run_times": {"this_property": ["r²SCAN single point with electric field gradients (16 atoms, 150 k-points): 28 s on 4 vCPUs (AMD EPYC).", "r²SCAN single point (16 atoms, 150 k-points): 36 s on 4 vCPUs (AMD EPYC).", "Together these used 4.3 vCPU-minutes."]}}